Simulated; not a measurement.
{"formula": "Au2Se3", "space_group": "C2/c", "property": "Mössbauer parameters", "of": {"nucleus": "197Au"}, "method": {"name": "r²SCAN+rVV10", "program": "dft", "known_error": "Those of linear gold(I) were 11 to 38% too small, and those of square-planar gold(III) up to 1.9 mm/s off, most of all where the measured one is near zero."}, "notes": ["Spin–orbit coupling is left out, which can move the gradients at and beside Au. In our tests it moved some heavy elements' by next to nothing, and Bi's in Bi₂Se₃ by over half."], "caution": "The crystal's structure or ground state is in some doubt; see the notes after the results.", "values": {"sites": {"Au": {"isomer_shift_mm_per_s": null, "quadrupole_splitting_mm_per_s": 2.46, "Vzz_1e21_V_per_m2": 22.7, "asymmetry": 0.37, "Vzz_axis": "at 90° to its shortest bond (to Se)"}}}, "structure": {"cell": {"a": 14.227, "b": 5.846, "c": 7.311, "beta": 126.14}, "sites": [["Au", "8f", 0.1619, -0.0084, 0.3119], ["Se", "4e", 0, 0.2272, 0.25], ["Se", "8f", 0.1514, 0.2904, 0.052]], "relaxed_in": "r²SCAN+rVV10", "starting_structure": "a calculated one from the Alexandria database"}, "ground_state": {"method": "r²SCAN+rVV10", "program": "dft", "energy_above_hull_meV_per_atom": 91, "magnetic_order": "none"}, "notes_on_the_results": {"notes": ["The parameters are for atoms at rest. Velocities are for the γ ray of 77.3 keV. The splitting has the sign of eQVzz, for the ground level's tabulated quadrupole moment Q of +547 mb (Stone, IAEA, INDC(NDS)-0833, 2021).", "At Au the isomer shift comes out as +2.04 mm/s.", "By Löwdin's projections in the DFT code, Au's d orbitals hold 9.47 electrons, and dxy + dx²−y² − (dxz + dyz)/2 − dz² is −0.36, with z along the axis of Vzz. These counts move charge from anions to cations, so they compare only between sites with like neighbours, and to about 0.03 electron. A positive imbalance makes Vzz more positive, but uneven p orbitals, which aren't counted, often outweigh it.", "The isomer shift is against a source in Pt, from the density at the nucleus by a straight line that is fitted to the measured shifts of 12 sites. It misses those by nearly a fifth of their range, so the shift isn't given as a value.", "The remaining notes are on the crystal's structure and ground state.", "The crystal's relaxation moved far from the starting structure.", "In r²SCAN+rVV10, a gap as narrow as this crystal's is often half the real one, or less."]}, "run_times": {"this_property": ["r²SCAN+rVV10 single point with electric field gradients (10 atoms, 180 k-points): 38 s on 4 vCPUs (Intel Xeon).", "r²SCAN+rVV10 single point (10 atoms, 180 k-points): 18 s on 16 vCPUs (AMD EPYC).", "Together these used 7.3 vCPU-minutes."]}}